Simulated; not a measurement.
{"formula": "BaZrS3", "space_group": "Cc", "property": "band gap", "method": {"name": "HSE06, without phonons or spin–orbit coupling, but for the values that name the coupling", "program": "dft", "known_error": "In our tests on 27 semiconductors to which it gave under 1 eV, HSE06 missed the measured gap by 0.2 eV on average."}, "notes": ["HSE06's band edges were sought on its k-mesh, at points where the ground state's bands lie at or near their edges, and where its own levels pointed to a narrower gap. So a place that symmetry doesn't fix is usually taken from those bands, and is only rough.", "Coordinates of k are in the reciprocal axes of the conventional cell."], "caution": "The crystal's structure or ground state is in some doubt; see the notes after the results.", "values": {"band_gap_eV": 0.97, "gap_type": "indirect, but nearly direct", "valence_top_at": "near k = (0.02, 0, 0.22)", "conduction_bottom_at": "Γ", "least_direct_gap_eV": 1.0, "least_direct_gap_at": "Γ", "band_gap_with_spin_orbit_eV": 0.94}, "measured": ["Measured on BaZrS3 (distorted perovskite, Pnma): band gap 1.81 eV (ceramic, 300 K, photoluminescence).", "Measured on BaZrS3 (Pnma): band gap 1.78 eV (powder, diffuse reflectance).", "Measured on BaZrS3 (distorted perovskite, Pnma): band gap 1.83 eV (powder, diffuse reflectance and transmittance).", "Measured on BaZrS3 (Pnma): band gap 1.88 eV (powder, diffuse reflectance).", "Measured on BaZrS3 (distorted perovskite, Pnma): band gap 1.7 eV (powder, photoluminescence and diffuse reflectance)."], "structure": {"cell": {"a": 6.899, "b": 11.895, "c": 6.325, "beta": 100.16}, "sites": [["Ba", "4a", 0, 0.172, 0], ["Zr", "4a", 0.0069, 0.4921, 0.7363], ["S", "4a", 0.0054, 0.3299, 0.4853], ["S", "4a", 0.2498, 0.0826, 0.442], ["S", "4a", 0.2639, 0.4161, 0.045]], "relaxed_in": "r²SCAN+rVV10", "starting_structure": "a calculated one from the Alexandria database"}, "ground_state": {"method": "r²SCAN+rVV10", "program": "dft", "energy_above_hull_meV_per_atom": 66, "band_gap_eV": 0.52, "magnetic_order": "none"}, "notes_on_the_results": {"notes": ["At their nearest, the two edges' k-points lie 0.23 Å⁻¹ apart.", "The gap with spin–orbit coupling is HSE06's, less the 0.03 eV that the coupling takes from the gap in r²SCAN on this structure.", "The remaining notes are on the crystal's structure and ground state.", "The crystal lies 66 meV per atom above another structure of this formula, one from the Materials Project in space group Pnma."]}, "run_times": {"this_property": ["HSE06 single point with band energies (10 atoms, 64 k-points, bands at 1 k-point): 55 s on 16 vCPUs (Intel Xeon).", "r²SCAN single point, 2 runs (10 atoms): 15 s (36 k-points) and 68 s (160 k-points) on 4 vCPUs (Intel Xeon).", "r²SCAN single point with band energies (10 atoms, 96 k-points, bands at 157 k-points): 19 s on 16 vCPUs (Intel Xeon).", "r²SCAN single point with band energies (10 atoms, 96 k-points, bands at 15 k-points): 52 s on 4 vCPUs (Intel Xeon).", "r²SCAN+SOC single point with band energies (10 atoms, 64 k-points, with a search for the band edges over many further k-points): 51 s on 16 vCPUs (Intel Xeon).", "Together these used 42 vCPU-minutes.", "Of these, the runs added for a study of the band edges with spin–orbit coupling (methods run: r²SCAN, r²SCAN+SOC) used 28 vCPU-minutes.", "A calculation may also rest on runs that weren't added for it."]}}